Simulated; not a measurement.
{"series": "A molecule breaks one of a surface atom's bonds (the etchant: H₂O; the surface: Si₀.₅Ge₀.₅(100)-(2×1), with one H on each dimer atom; the site: 4; the bond: to *GeH (a dimer bond); the atom's end groups: (OH); the atom's bonds to the solid: 3)", "what_changes": "the proton's relay", "about": "These values are gathered from the members' own records, and the series may have further members that aren't given here. A pair of members is compared in the methods that have both. The methods disagree on it if two put it in opposite orders, each by more than any stated margin, and it's otherwise too close to tell if one is within that margin. Signs are counted likewise. A percentage is null where the mean size is within the margin. Agreement between methods doesn't show that they're right.", "quantities": [{"quantity": "the barrier from the lowest earlier minimum on the surface to the saddle, in eV", "methods_and_checks": ["Plane-wave PAW DFT on slabs in VASP 6.6.1, with no zero-point terms. A learned potential proposed the structures, r²SCAN+rVV10 converged them, and any other method is a single point on those. Where 17 saddles from the same search were set against experiments, mostly for small molecules on silicon and metals, r²SCAN+rVV10's energy from the gas was off by 0.38 eV on average (70% of their mean size), and too low in 16. Against seven measured activation energies of eliminations from silanes, halodisilanes and germanes in the gas, r²SCAN+rVV10 with zero-point terms was off by 0.18 eV on average (8%), and missed our mark on the changes between like reactions (0.28 eV off, or about 100% of their mean size). On those molecules ωB97M-V (7%) and CCSD(T) (5%) met our marks. The highest step of one atom's removal didn't predict the measured activation energies of eight whole etches of Si and SiO₂, and missed our mark. Three of those, all by halogens or their atoms, had a stage for which no path to a stable product was found, and the other five were off by 0.8 eV on average (about 80%). These checks, and any counts of repeated searches, are from calculations in our DFT code, another code. The quickest 26 of 28 steps that were searched afresh in both codes had the same sort of outcome, though in one a search found only a part of the path. Their r²SCAN+rVV10 barriers and other energies differed by a mean 0.018 eV (under 2%), and by at most 0.05 eV but for two reaction energies (0.13 and 0.28 eV), whose searches probably found different products. The other 2 weren't compared. RPBE has no dispersion term, so can put a state that dispersion binds, as it does a large adsorbed molecule, far too high. The methods' agreement is therefore also counted without it. A value “on a cluster” is a hybrid's on the slab, corrected to the named method on a cluster that is cut from it, and so isn't independent of that hybrid's."], "members": [{"member": "H₂O", "note": "Its own record lists a doubt.", "r²SCAN+rVV10": 0.97, "HSE06-D3(BJ)": 1.05, "rev-vdW-DF2": 0.94, "RPBE": 1.42, "ωB97M-V on a cluster": 1.03}, {"member": "none", "note": "Its own record lists a doubt.", "r²SCAN+rVV10": 1.23, "HSE06-D3(BJ)": 1.29, "rev-vdW-DF2": 1.19, "RPBE": 1.42, "ωB97M-V on a cluster": 1.26}], "agreement": {"margin": 0.03, "all methods but RPBE and ωB97M-V on a cluster": {"on_each_member's_sign": {"agree": 2, "disagree": 0}, "on_each_pair's_order": {"agree": 1, "disagree": 0}}, "all methods": {"on_each_member's_sign": {"agree": 2, "disagree": 0}, "on_each_pair's_order": {"agree": 0, "disagree": 0, "too_close_to_tell": 1}}, "HSE06-D3(BJ) against r²SCAN+rVV10": {"on_each_member's_sign": {"agree": 2, "disagree": 0}, "on_each_pair's_order": {"agree": 1, "disagree": 0}, "mean_difference": 0.07, "mean_absolute_difference_as_percent_of_the_mean_size": 6.4, "mean_absolute_difference_in_changes_between_members_as_percent_of_their_mean_size": 7.7}, "rev-vdW-DF2 against r²SCAN+rVV10": {"on_each_member's_sign": {"agree": 2, "disagree": 0}, "on_each_pair's_order": {"agree": 1, "disagree": 0}, "mean_difference": -0.035, "mean_absolute_difference_as_percent_of_the_mean_size": 3.2, "mean_absolute_difference_in_changes_between_members_as_percent_of_their_mean_size": 3.8}, "RPBE against r²SCAN+rVV10": {"on_each_member's_sign": {"agree": 2, "disagree": 0}, "on_each_pair's_order": {"agree": 0, "disagree": 0, "too_close_to_tell": 1}, "mean_difference": 0.32, "mean_absolute_difference_as_percent_of_the_mean_size": 29.1, "mean_absolute_difference_in_changes_between_members_as_percent_of_their_mean_size": 100.0}, "ωB97M-V on a cluster against r²SCAN+rVV10": {"on_each_member's_sign": {"agree": 2, "disagree": 0}, "on_each_pair's_order": {"agree": 1, "disagree": 0}, "mean_difference": 0.045, "mean_absolute_difference_as_percent_of_the_mean_size": 4.1, "mean_absolute_difference_in_changes_between_members_as_percent_of_their_mean_size": 11.5}}}, {"quantity": "the largest rise on the whole way from the reactants to the products, any desorption included, in eV", "methods_and_checks": ["Plane-wave PAW DFT on slabs in VASP 6.6.1, with no zero-point terms. A learned potential proposed the structures, r²SCAN+rVV10 converged them, and any other method is a single point on those. Where 17 saddles from the same search were set against experiments, mostly for small molecules on silicon and metals, r²SCAN+rVV10's energy from the gas was off by 0.38 eV on average (70% of their mean size), and too low in 16. Against seven measured activation energies of eliminations from silanes, halodisilanes and germanes in the gas, r²SCAN+rVV10 with zero-point terms was off by 0.18 eV on average (8%), and missed our mark on the changes between like reactions (0.28 eV off, or about 100% of their mean size). On those molecules ωB97M-V (7%) and CCSD(T) (5%) met our marks. The highest step of one atom's removal didn't predict the measured activation energies of eight whole etches of Si and SiO₂, and missed our mark. Three of those, all by halogens or their atoms, had a stage for which no path to a stable product was found, and the other five were off by 0.8 eV on average (about 80%). These checks, and any counts of repeated searches, are from calculations in our DFT code, another code. The quickest 26 of 28 steps that were searched afresh in both codes had the same sort of outcome, though in one a search found only a part of the path. Their r²SCAN+rVV10 barriers and other energies differed by a mean 0.018 eV (under 2%), and by at most 0.05 eV but for two reaction energies (0.13 and 0.28 eV), whose searches probably found different products. The other 2 weren't compared. RPBE has no dispersion term, so can put a state that dispersion binds, as it does a large adsorbed molecule, far too high. The methods' agreement is therefore also counted without it. A value “on a cluster” is a hybrid's on the slab, corrected to the named method on a cluster that is cut from it, and so isn't independent of that hybrid's."], "members": [{"member": "H₂O", "note": "Its own record lists a doubt.", "r²SCAN+rVV10": 0.97, "HSE06-D3(BJ)": 1.05, "rev-vdW-DF2": 0.94, "RPBE": 1.42, "ωB97M-V on a cluster": 1.03}, {"member": "none", "note": "Its own record lists a doubt.", "r²SCAN+rVV10": 1.23, "HSE06-D3(BJ)": 1.29, "rev-vdW-DF2": 1.19, "RPBE": 1.42, "ωB97M-V on a cluster": 1.26}], "agreement": {"margin": 0.03, "all methods but RPBE and ωB97M-V on a cluster": {"on_each_member's_sign": {"agree": 2, "disagree": 0}, "on_each_pair's_order": {"agree": 1, "disagree": 0}}, "all methods": {"on_each_member's_sign": {"agree": 2, "disagree": 0}, "on_each_pair's_order": {"agree": 0, "disagree": 0, "too_close_to_tell": 1}}, "HSE06-D3(BJ) against r²SCAN+rVV10": {"on_each_member's_sign": {"agree": 2, "disagree": 0}, "on_each_pair's_order": {"agree": 1, "disagree": 0}, "mean_difference": 0.07, "mean_absolute_difference_as_percent_of_the_mean_size": 6.4, "mean_absolute_difference_in_changes_between_members_as_percent_of_their_mean_size": 7.7}, "rev-vdW-DF2 against r²SCAN+rVV10": {"on_each_member's_sign": {"agree": 2, "disagree": 0}, "on_each_pair's_order": {"agree": 1, "disagree": 0}, "mean_difference": -0.035, "mean_absolute_difference_as_percent_of_the_mean_size": 3.2, "mean_absolute_difference_in_changes_between_members_as_percent_of_their_mean_size": 3.8}, "RPBE against r²SCAN+rVV10": {"on_each_member's_sign": {"agree": 2, "disagree": 0}, "on_each_pair's_order": {"agree": 0, "disagree": 0, "too_close_to_tell": 1}, "mean_difference": 0.32, "mean_absolute_difference_as_percent_of_the_mean_size": 29.1, "mean_absolute_difference_in_changes_between_members_as_percent_of_their_mean_size": 100.0}, "ωB97M-V on a cluster against r²SCAN+rVV10": {"on_each_member's_sign": {"agree": 2, "disagree": 0}, "on_each_pair's_order": {"agree": 1, "disagree": 0}, "mean_difference": 0.045, "mean_absolute_difference_as_percent_of_the_mean_size": 4.1, "mean_absolute_difference_in_changes_between_members_as_percent_of_their_mean_size": 11.5}}}, {"quantity": "the saddle's energy from the gas, in eV", "methods_and_checks": ["Plane-wave PAW DFT on slabs in VASP 6.6.1, with no zero-point terms. A learned potential proposed the structures, r²SCAN+rVV10 converged them, and any other method is a single point on those. Where 17 saddles from the same search were set against experiments, mostly for small molecules on silicon and metals, r²SCAN+rVV10's energy from the gas was off by 0.38 eV on average (70% of their mean size), and too low in 16. Against seven measured activation energies of eliminations from silanes, halodisilanes and germanes in the gas, r²SCAN+rVV10 with zero-point terms was off by 0.18 eV on average (8%), and missed our mark on the changes between like reactions (0.28 eV off, or about 100% of their mean size). On those molecules ωB97M-V (7%) and CCSD(T) (5%) met our marks. The highest step of one atom's removal didn't predict the measured activation energies of eight whole etches of Si and SiO₂, and missed our mark. Three of those, all by halogens or their atoms, had a stage for which no path to a stable product was found, and the other five were off by 0.8 eV on average (about 80%). These checks, and any counts of repeated searches, are from calculations in our DFT code, another code. The quickest 26 of 28 steps that were searched afresh in both codes had the same sort of outcome, though in one a search found only a part of the path. Their r²SCAN+rVV10 barriers and other energies differed by a mean 0.018 eV (under 2%), and by at most 0.05 eV but for two reaction energies (0.13 and 0.28 eV), whose searches probably found different products. The other 2 weren't compared. RPBE has no dispersion term, so can put a state that dispersion binds, as it does a large adsorbed molecule, far too high. The methods' agreement is therefore also counted without it. A value “on a cluster” is a hybrid's on the slab, corrected to the named method on a cluster that is cut from it, and so isn't independent of that hybrid's."], "members": [{"member": "H₂O", "note": "Its own record lists a doubt.", "r²SCAN+rVV10": 0.03, "HSE06-D3(BJ)": 0.19, "rev-vdW-DF2": 0.09, "RPBE": 1.05, "ωB97M-V on a cluster": 0.19}, {"member": "none", "note": "Its own record lists a doubt.", "r²SCAN+rVV10": 0.69, "HSE06-D3(BJ)": 0.79, "rev-vdW-DF2": 0.7, "RPBE": 1.26, "ωB97M-V on a cluster": 0.78}], "agreement": {"margin": 0.03, "all methods but RPBE and ωB97M-V on a cluster": {"on_each_member's_sign": {"agree": 1, "disagree": 0, "too_close_to_tell": 1}, "on_each_pair's_order": {"agree": 1, "disagree": 0}}, "all methods": {"on_each_member's_sign": {"agree": 1, "disagree": 0, "too_close_to_tell": 1}, "on_each_pair's_order": {"agree": 1, "disagree": 0}}, "HSE06-D3(BJ) against r²SCAN+rVV10": {"on_each_member's_sign": {"agree": 1, "disagree": 0, "too_close_to_tell": 1}, "on_each_pair's_order": {"agree": 1, "disagree": 0}, "mean_difference": 0.13, "mean_absolute_difference_as_percent_of_the_mean_size": 36.1, "mean_absolute_difference_in_changes_between_members_as_percent_of_their_mean_size": 9.1}, "rev-vdW-DF2 against r²SCAN+rVV10": {"on_each_member's_sign": {"agree": 1, "disagree": 0, "too_close_to_tell": 1}, "on_each_pair's_order": {"agree": 1, "disagree": 0}, "mean_difference": 0.035, "mean_absolute_difference_as_percent_of_the_mean_size": 9.7, "mean_absolute_difference_in_changes_between_members_as_percent_of_their_mean_size": 7.6}, "RPBE against r²SCAN+rVV10": {"on_each_member's_sign": {"agree": 1, "disagree": 0, "too_close_to_tell": 1}, "on_each_pair's_order": {"agree": 1, "disagree": 0}, "mean_difference": 0.795, "mean_absolute_difference_as_percent_of_the_mean_size": 220.8, "mean_absolute_difference_in_changes_between_members_as_percent_of_their_mean_size": 68.2}, "ωB97M-V on a cluster against r²SCAN+rVV10": {"on_each_member's_sign": {"agree": 1, "disagree": 0, "too_close_to_tell": 1}, "on_each_pair's_order": {"agree": 1, "disagree": 0}, "mean_difference": 0.125, "mean_absolute_difference_as_percent_of_the_mean_size": 34.7, "mean_absolute_difference_in_changes_between_members_as_percent_of_their_mean_size": 10.6}}}, {"quantity": "the adsorption energy, in eV", "methods_and_checks": ["Plane-wave PAW DFT on slabs in VASP 6.6.1, with no zero-point terms. A learned potential proposed the structures, r²SCAN+rVV10 converged them, and any other method is a single point on those. Where 17 saddles from the same search were set against experiments, mostly for small molecules on silicon and metals, r²SCAN+rVV10's energy from the gas was off by 0.38 eV on average (70% of their mean size), and too low in 16. Against seven measured activation energies of eliminations from silanes, halodisilanes and germanes in the gas, r²SCAN+rVV10 with zero-point terms was off by 0.18 eV on average (8%), and missed our mark on the changes between like reactions (0.28 eV off, or about 100% of their mean size). On those molecules ωB97M-V (7%) and CCSD(T) (5%) met our marks. The highest step of one atom's removal didn't predict the measured activation energies of eight whole etches of Si and SiO₂, and missed our mark. Three of those, all by halogens or their atoms, had a stage for which no path to a stable product was found, and the other five were off by 0.8 eV on average (about 80%). These checks, and any counts of repeated searches, are from calculations in our DFT code, another code. The quickest 26 of 28 steps that were searched afresh in both codes had the same sort of outcome, though in one a search found only a part of the path. Their r²SCAN+rVV10 barriers and other energies differed by a mean 0.018 eV (under 2%), and by at most 0.05 eV but for two reaction energies (0.13 and 0.28 eV), whose searches probably found different products. The other 2 weren't compared. RPBE has no dispersion term, so can put a state that dispersion binds, as it does a large adsorbed molecule, far too high. The methods' agreement is therefore also counted without it. A value “on a cluster” is a hybrid's on the slab, corrected to the named method on a cluster that is cut from it, and so isn't independent of that hybrid's."], "members": [{"member": "H₂O", "note": "Its own record lists a doubt.", "r²SCAN+rVV10": -0.94, "HSE06-D3(BJ)": -0.87, "rev-vdW-DF2": -0.85, "RPBE": -0.37, "ωB97M-V on a cluster": -0.84}, {"member": "none", "note": "Its own record lists a doubt.", "r²SCAN+rVV10": -0.53, "HSE06-D3(BJ)": -0.5, "rev-vdW-DF2": -0.49, "RPBE": -0.16, "ωB97M-V on a cluster": -0.48}], "agreement": {"margin": 0.03, "all methods but RPBE and ωB97M-V on a cluster": {"on_each_member's_sign": {"agree": 2, "disagree": 0}, "on_each_pair's_order": {"agree": 1, "disagree": 0}}, "all methods": {"on_each_member's_sign": {"agree": 2, "disagree": 0}, "on_each_pair's_order": {"agree": 1, "disagree": 0}}, "HSE06-D3(BJ) against r²SCAN+rVV10": {"on_each_member's_sign": {"agree": 2, "disagree": 0}, "on_each_pair's_order": {"agree": 1, "disagree": 0}, "mean_difference": 0.05, "mean_absolute_difference_as_percent_of_the_mean_size": 6.8, "mean_absolute_difference_in_changes_between_members_as_percent_of_their_mean_size": 9.8}, "rev-vdW-DF2 against r²SCAN+rVV10": {"on_each_member's_sign": {"agree": 2, "disagree": 0}, "on_each_pair's_order": {"agree": 1, "disagree": 0}, "mean_difference": 0.065, "mean_absolute_difference_as_percent_of_the_mean_size": 8.8, "mean_absolute_difference_in_changes_between_members_as_percent_of_their_mean_size": 12.2}, "RPBE against r²SCAN+rVV10": {"on_each_member's_sign": {"agree": 2, "disagree": 0}, "on_each_pair's_order": {"agree": 1, "disagree": 0}, "mean_difference": 0.47, "mean_absolute_difference_as_percent_of_the_mean_size": 63.9, "mean_absolute_difference_in_changes_between_members_as_percent_of_their_mean_size": 48.8}, "ωB97M-V on a cluster against r²SCAN+rVV10": {"on_each_member's_sign": {"agree": 2, "disagree": 0}, "on_each_pair's_order": {"agree": 1, "disagree": 0}, "mean_difference": 0.075, "mean_absolute_difference_as_percent_of_the_mean_size": 10.2, "mean_absolute_difference_in_changes_between_members_as_percent_of_their_mean_size": 12.2}}}, {"quantity": "the reaction energy, in eV", "methods_and_checks": ["Plane-wave PAW DFT on slabs in VASP 6.6.1, with no zero-point terms. A learned potential proposed the structures, r²SCAN+rVV10 converged them, and any other method is a single point on those. Where 17 saddles from the same search were set against experiments, mostly for small molecules on silicon and metals, r²SCAN+rVV10's energy from the gas was off by 0.38 eV on average (70% of their mean size), and too low in 16. Against seven measured activation energies of eliminations from silanes, halodisilanes and germanes in the gas, r²SCAN+rVV10 with zero-point terms was off by 0.18 eV on average (8%), and missed our mark on the changes between like reactions (0.28 eV off, or about 100% of their mean size). On those molecules ωB97M-V (7%) and CCSD(T) (5%) met our marks. The highest step of one atom's removal didn't predict the measured activation energies of eight whole etches of Si and SiO₂, and missed our mark. Three of those, all by halogens or their atoms, had a stage for which no path to a stable product was found, and the other five were off by 0.8 eV on average (about 80%). These checks, and any counts of repeated searches, are from calculations in our DFT code, another code. The quickest 26 of 28 steps that were searched afresh in both codes had the same sort of outcome, though in one a search found only a part of the path. Their r²SCAN+rVV10 barriers and other energies differed by a mean 0.018 eV (under 2%), and by at most 0.05 eV but for two reaction energies (0.13 and 0.28 eV), whose searches probably found different products. The other 2 weren't compared. RPBE has no dispersion term, so can put a state that dispersion binds, as it does a large adsorbed molecule, far too high. The methods' agreement is therefore also counted without it. A value “on a cluster” is a hybrid's on the slab, corrected to the named method on a cluster that is cut from it, and so isn't independent of that hybrid's. A relay comes back unchanged, so it can't change this energy. Any differences here only show which forms of the surface and the product each case's search found."], "members": [{"member": "H₂O", "note": "Its own record lists a doubt. It's to the lowest product found. The path's own is -1.00 eV in r²SCAN+rVV10.", "r²SCAN+rVV10": -1.06, "HSE06-D3(BJ)": -0.92, "rev-vdW-DF2": -0.9, "RPBE": -0.36}, {"member": "none", "note": "Its own record lists a doubt. It's to the lowest product found. The path's own is -1.00 eV in r²SCAN+rVV10.", "r²SCAN+rVV10": -1.06, "HSE06-D3(BJ)": -0.92, "rev-vdW-DF2": -0.9, "RPBE": -0.36}], "agreement": {"margin": 0.03, "all methods but RPBE": {"on_each_member's_sign": {"agree": 2, "disagree": 0}, "on_each_pair's_order": {"agree": 0, "disagree": 0, "too_close_to_tell": 1}}, "all methods": {"on_each_member's_sign": {"agree": 2, "disagree": 0}, "on_each_pair's_order": {"agree": 0, "disagree": 0, "too_close_to_tell": 1}}, "HSE06-D3(BJ) against r²SCAN+rVV10": {"on_each_member's_sign": {"agree": 2, "disagree": 0}, "on_each_pair's_order": {"agree": 0, "disagree": 0, "too_close_to_tell": 1}, "mean_difference": 0.14, "mean_absolute_difference_as_percent_of_the_mean_size": 13.2, "mean_absolute_difference_in_changes_between_members_as_percent_of_their_mean_size": null}, "rev-vdW-DF2 against r²SCAN+rVV10": {"on_each_member's_sign": {"agree": 2, "disagree": 0}, "on_each_pair's_order": {"agree": 0, "disagree": 0, "too_close_to_tell": 1}, "mean_difference": 0.16, "mean_absolute_difference_as_percent_of_the_mean_size": 15.1, "mean_absolute_difference_in_changes_between_members_as_percent_of_their_mean_size": null}, "RPBE against r²SCAN+rVV10": {"on_each_member's_sign": {"agree": 2, "disagree": 0}, "on_each_pair's_order": {"agree": 0, "disagree": 0, "too_close_to_tell": 1}, "mean_difference": 0.7, "mean_absolute_difference_as_percent_of_the_mean_size": 66.0, "mean_absolute_difference_in_changes_between_members_as_percent_of_their_mean_size": null}}}]}